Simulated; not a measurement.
{"formula": "C7H12N6", "space_group": "P-1", "property": "refractive index and optical absorption", "method": {"name": "r²SCAN+rVV10 by independent particles, moved to HSE06's gap, without excitons, local fields, phonons or spin–orbit coupling", "program": "dft", "known_error": "In our tests on three crystals of molecules or rare-gas atoms the refractive index was 6 to 9% too high, partly because their relaxed cells are denser than the measured ones."}, "notes": ["Local fields, which are strong in a molecule or a molecular ion, would lower the index most along its bonds, and can halve the birefringence.", "The onsets rest on HSE06's gap, which is too narrow in such crystals, and leave out excitons, which lower a real edge and so take back much of that error, or reverse it. In our two tests, that gap lay 0.3 and 0.4 eV above the measured edge of absorption.", "Coordinates of k are in the reciprocal axes of the conventional cell.", "The remaining notes are on the crystal's structure and ground state.", "In a crystal of molecules, the gap in r²SCAN+rVV10 was typically 35 to 45% narrower than by G₀W₀ in our tests."], "structure": {"cell": {"a": 6.787, "b": 7.487, "c": 8.459, "alpha": 66.14, "beta": 86.87, "gamma": 87.77}, "sites": [["C", "2i", 0.0301, 0.2789, 0.3346], ["C", "2i", 0.0756, 0.2124, 0.5101], ["C", "2i", 0.1518, 0.6227, 0.7074], ["C", "2i", 0.1533, 0.2423, 0.2018], ["C", "2i", 0.2188, 0.6627, 0.4297], ["C", "2i", 0.2575, 0.0971, 0.5854], ["C", "2i", 0.3737, 0.2422, 0.1994], ["H", "2i", 0.0932, 0.1833, 0.8634], ["H", "2i", 0.1963, 0.5683, 0.8404], ["H", "2i", 0.2041, 0.64, 0.1138], ["H", "2i", 0.2234, 1.0018, 0.7203], ["H", "2i", 0.2691, 0.855, 0.0931], ["H", "2i", 0.3124, 0.009, 0.5163], ["H", "2i", 0.3102, 0.2213, 0.9363], ["H", "2i", 0.3756, 0.1947, 0.5816], ["H", "2i", 0.4337, 0.3414, 0.0726], ["H", "2i", 0.4299, 0.2856, 0.2958], ["H", "2i", 0.4351, 0.0978, 0.2179], ["H", "2i", 0.4775, 0.5616, 0.3513], ["N", "2i", 0.0475, 0.7559, 0.3747], ["N", "2i", 0.0613, 0.2096, 0.0865], ["N", "2i", 0.1727, 0.1631, 0.9683], ["N", "2i", 0.2771, 0.5925, 0.5946], ["N", "2i", 0.3169, 0.7124, 0.1353], ["N", "2i", 0.3489, 0.6398, 0.3125]], "relaxed_in": "r²SCAN+rVV10", "starting_structure": "a measured one from the Crystallography Open Database"}, "values": {"refractive_index_at_long_wavelengths": 1.84, "electronic_permittivity": 3.39, "refractive_index_at_589_nm": 1.91, "refractive_index_at_589_nm_by_polarisation": {"at 32° from b": 1.6, "at 31° from a": 1.89, "at 22° from c": 2.2}, "birefringence_at_long_wavelengths": 0.493, "birefringence_at_589_nm": 0.595, "abbe_number": 15, "onset_of_direct_absorption_at_1_per_μm_eV": 3.58, "onset_above_band_gap_eV": 0.07, "onset_of_direct_absorption_at_10_per_μm_eV": 3.76, "direct_absorption_at_589_nm_per_μm": 0, "efficiency_of_an_ideal_solar_cell_0.5_μm_thick_by_direct_absorption_percent": 0.9}, "ground_state": {"method": "r²SCAN+rVV10", "program": "dft", "energy_above_hull_meV_per_atom": 202, "magnetic_order": "none"}, "notes_on_the_results": {"notes": ["Every transition is moved up by 0.87 eV, which makes the least direct gap 3.57 eV, as in HSE06. The band gap in HSE06 is 3.51 eV, and without phonons nothing is absorbed between the two.", "The transition across r²SCAN+rVV10's least direct gap, at a point near k = (0.12, −0.24, 0.09), is weak: its Kane energy 2|p|²/m is 0.07 eV, as a mean over polarisations. The first transition at that point whose mean Kane energy is 1 eV or more lies 0.80 eV higher.", "Some polarisation reaches 1 per μm at 3.57 eV, and at 3.74 eV all of them do, a spread of 0.17 eV. The first polarisation lies at 50° from c and the last at 47° from a, 84° apart.", "Up to 11 eV, the mean ε₂, smoothed by 0.1 eV, has peaks of 9.1 at 4.4 eV, 1.0 at 5.8 eV, 2.4 at 7.1 eV and 1.7 at 8.8 eV.", "The remaining notes are on the crystal's structure and ground state.", "Its volume ends 8% smaller than in the measured structure from which it began. The calculation leaves out thermal and zero-point expansion."]}, "run_times": {"this_property": ["HSE06 single point with band energies (50 atoms, 30 k-points, bands at 7 k-points): 29 s on 16 vCPUs (AMD EPYC).", "r²SCAN+rVV10 single point with independent-particle optics (50 atoms, 48 k-points, 176 bands, k·p interpolation between the k-points): 24 s on 16 vCPUs (AMD EPYC).", "r²SCAN+rVV10 single point with independent-particle optics (50 atoms, 48 k-points, 1 k-point for the optics, 66 empty bands): 22 s on 16 vCPUs (AMD EPYC).", "Together these used 20 vCPU-minutes."]}}